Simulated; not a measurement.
{"formula": "CaAu3Si", "space_group": "P4/nmm", "property": "optical response and colour of a metal", "method": {"name": "r²SCAN", "program": "dft", "known_error": "In our tests on 21 metals, its reflectance near 633 nm missed the measured one by 4 percentage points in the median, but by 19 to 28 in copper, TiN and AuAl₂, and in an earlier test by 38 in VN."}, "notes": ["The spectrum is that of independent particles, without local fields or spin–orbit coupling. The free electrons' damping isn't calculated, but taken as 0.1 eV. The transitions between bands are smeared by 0.1 eV, and their lifetimes, which would smooth peaks and dips, are left out.", "A reflectance is a flat surface's at normal incidence, and the colour is that of its mirror reflection in daylight. They and ε are means over polarisations. The film is free-standing and has that mean ε, and the sunlight is AM1.5G. The sphere is far smaller than the wavelength, and a value for a range is a mean over photon energy.", "r²SCAN puts the filled d bands of Au too high, so any transitions from them begin too low, in a true metal by some tenths of an eV.", "The lowest plasmon is taken as the first energy at which ε₁ rises through zero with an ε₂ under 2, or under 5 if that zero is sharp. The strongest peak of energy loss can lie far higher. Over 8 eV ε₁ often grazes zero, so the plasmon can be many eV wide, and another zero could have counted. Its energy hasn't been tested against measurement."], "values": {"unscreened_plasma_energy_of_free_electrons_eV": 5.53, "least_unscreened_plasma_energy_over_polarisations_eV": 5.38, "polarisation_of_plasmon_and_onset": "none, as they are those of the mean ε", "lowest_plasmon_eV": 11.41, "interband_onset_eV": null, "reflectance_percent": {"450 nm": 54, "550 nm": 56, "633 nm": 63, "650 nm": 64}, "permittivity_at_633_nm": {"ε1": -9.3, "ε2": 13}, "interband_ε2": {"0.5 eV": 29, "0.75 eV": 24, "1 eV": 27, "1.25 eV": 21, "1.5 eV": 20, "2 eV": 12, "3 eV": 6.1, "5 eV": 5.2}, "plasmonic_quality_−ε1/ε2_at_633_nm": 0.7, "colour_CIELAB": {"L*": 81, "a*": 3, "b*": 5, "C*": 5}, "sunlight_absorbed_by_an_opaque_piece_percent": 36, "daylight_through_a_10_nm_film_percent": 35, "width_of_hyperbolic_range_eV": 0.0, "absorption_of_a_small_sphere_in_water_um2_per_um3": {"400 to 700 nm": 26, "700 to 1350 nm": 6.0}, "mean_interband_ε2_from_800_to_2500_nm": 23}, "structure": {"origin_choice": 2, "cell": {"a": 6.149, "c": 5.39}, "sites": [["Ca", "2a", 0.75, 0.25, 0], ["Au", "2c", 0.25, 0.25, 0.1565], ["Au", "4e", 0, 0, 0.5], ["Si", "2c", 0.25, 0.25, 0.723]], "relaxed_in": "r²SCAN", "starting_structure": "a calculated one, made by putting other elements into a structure from the Materials Project or the Crystallography Open Database and relaxing it with the learned potential PET-OMat"}, "ground_state": {"method": "r²SCAN", "program": "dft", "energy_above_hull_meV_per_atom": 5, "magnetic_order": "none"}, "notes_on_the_results": {"notes": ["The free electrons' plasma energy is 5.53 eV (5.4 across c and 5.8 along c). The mean ε₁ first rises through zero at 7.21 eV, but with an ε₂ of 3.2 that is too damped to count as a plasmon. With such a loss a zero counts only if its width is under a fifth of its energy, and this one's width is 4.94 eV. The lowest zero that is sharp, or has little loss, is the plasmon at 11.41 eV.", "Up to 8 eV, the mean ε₂ of the transitions between bands has a local peak of 8.3 at 3.6 eV. It is already over 1 at 0.3 eV, the lowest energy that is looked at, so no onset is given. A clear window, in which it stays under 1 just above the plasmon, is looked for only where the plasmon lies under 5 eV.", "At 633 nm, by axis, ε is −5.9 + 13i across c and −16 + 14i along c. Depending on the polarisation, it reflects 58% across c and 75% along c, a contrast of 17 points.", "The absorption of a small sphere of it in water has no strong, clear peak between 0.5 and 5 eV, but rises to 75 μm² per μm³ by 5 eV. The sphere's plasmon needs ε₁ near −3.5 and a small ε₂.", "From 4.06 eV to 4.75 eV, ε₁ is negative for one polarisation and positive for another, and that is the widest of several such stretches. But to count as hyperbolic it has to be larger in size than ε₂ in both, and no such range is 0.05 eV wide. Within that stretch it comes nearest at 4.24 eV, where ε is −1.7 + 6.5i across c and 0.88 + 5.0i along c."]}, "run_times": {"this_property": ["r²SCAN single point with independent-particle optics (10 atoms, 288 k-points, 141 bands, k·p interpolation between the k-points): 86 s on 4 vCPUs (AMD EPYC)."]}}